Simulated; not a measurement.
{"subject": "Diffusion of As along the coincidence interface of Rh(111) with β-Si3N4(0001)", "series": ["Solutes and the host's own atoms diffusing along the coincidence interface of Rh(111) with β-Si3N4(0001), in which the moving element changes", "Diffusion of As along interfaces of Rh (fcc), in which the liner or cap changes"], "method": "Plane-wave PAW r²SCAN, at a cutoff of 510 eV, with no spin–orbit coupling, zero-point energy, tunnelling or entropy. The periodic cell has 293 sites and one defect, 13.4 Å from its images. Its size is fixed, as are the atoms at its second interface, 10.7 Å away through the Rh and 12.0 Å on the other side. The perfect crystal's cell has 108 sites, and meshes that are about as dense. A learned potential proposed the defect's forms and the hops between them, some of several atoms at once, from 4.4 Å into the Rh, where heights are negative, to 1.0 Å beyond the interface. The guest wasn't tried on the sites of the Si3N4 or inside that, where it may lie lower. An optimiser of ours then relaxed on r²SCAN's forces the forms that might be lowest, and the forms and saddles of the lowest routes, aiming at 0.03 eV/Å, on 2 k-points and with a Gaussian smearing of 0.25 eV. Those runs had no spin. It passed by those of the host's hops that the potential, corrected by the case's DFT results, put about 0.3 eV or more under their route's top. Hops in which atoms pass from site to site in a ring round the cell were left out. Each relaxed hop was traced from end to end, in steps that move no atom by more than about 1 Å, so a short one may have no points but its ends and its top. No frequencies were calculated. Each energy is a single point on 19 k-points, with a search for lower electronic states, extrapolated from a smearing of 0.15 eV. There the program solves a few k-points and interpolates to the rest, and the search's trials take a coarser mesh. The other methods are such single points on r²SCAN's deciding structures, on 19 k-points, scaled to their own volume of Rh: PBEsol (480 eV, lengths × 0.9943) and RPBE (480 eV, lengths × 1.0142). Lengths, charges and moments are r²SCAN's. A route is a chain of hops that carries As on without end, at least partly along the named direction, and its migration barrier is its highest point over that defect's lowest form. A guest and its vacancy or extra atom travel together, within about half the cell's width, so routes on which they part are left out. Each activation energy counts from the lowest state in its own cell, so where the interface binds the mover it can have a higher one than the crystal and still carry more. An activation energy adds the cost of forming that defect from the lowest state of As in the same cell, with the host's atoms taken from or given to the perfect crystal.", "known_errors": "In random cases without a gap, a second search, twice as hard and on another potential, changed the easiest direction's value by 0.03 eV on average (2% of the mean value), and by over 0.1 eV in 4 of 32, and the other direction's by 0.02 eV on average (1% of the mean value), and by over 0.1 eV in 3 of 32. In tests, mostly of metals' grain boundaries, a new search in a cell of about twice the area changed the easiest direction's value by 0.15 eV on average (8% of the mean value), and by over 0.1 eV in 7 of 12, and the other direction's by 0.13 eV on average (6% of the mean value), and by over 0.1 eV in 3 of 11. One ordered boundary or interface at 0 K isn't a real one, which is more disordered and has many routes.", "lab_check": "This sort missed its lab check, of activation energies along wires' interfaces. Differences between liners or caps were off by 0.39 eV, or 128% of their measured size. Real liners and caps are often amorphous, and ours are crystals.", "clean_interface": {"method": "r²SCAN", "surface_cells_of_wire_and_partner": [25, 3], "angle_between_their_shortest_lattice_vectors_deg": 30.0, "wire_strain_percent": 0, "partner_principal_strains_percent": [2.0, 2.0], "wire_thickness_A": 10.7, "partner_thickness_A": 12.0, "wire_atoms_in_a_full_layer": 25, "wire_atoms_added_at_the_interface": 0, "wires_outer_layers": [{"atoms": 25, "spacing_from_the_partners_first_layer_A": 1.95}], "pairs_across_the_interface": {"Rh-N": {"shortest_A": 2.08, "within_2.56_A": {"pairs_per_nm2": 11.5, "mean_A": 2.2}}, "Rh-Si": {"shortest_A": 2.26, "within_3.04_A": {"pairs_per_nm2": 19.2, "mean_A": 2.67}}}, "work_of_separation_J_m2": 2.5, "work_of_parting_one_layer_within_the_wire_J_m2": 3.88, "found_by": "learned potentials' searches over translations and the number of the wire's atoms, with the lowest forms relaxed in r²SCAN. The orientation and termination were chosen, and the interface was kept sharp."}, "in_the_perfect_crystal": [{"defect": "As on a site", "searched": {"PET-MAD": {"starts": 5, "forms": 1}, "r²SCAN": {"forms": 1}}, "forms": [{"form": "A", "As": {"neighbours_A": {"Rh": [2.69, 2.69, 2.69, 2.69, 2.69, 2.69, 2.69, 2.69, 2.69, 2.69, 2.69, 2.69]}, "next_atom_beyond_those_A": 3.8, "Voronoi_volume_A3": 13.8, "from_the_nearest_Rh_site_A": 0.0, "Bader_charge_e": 0.11}, "over_the_lowest_form_eV": {"r²SCAN": 0.0}}], "lowest_form_over_the_lowest_state_of_As_here_eV": {"r²SCAN": 0.0, "PBEsol": 0.0, "RPBE": 0.0}}, {"defect": "As in place of Rh, with one Rh vacancy", "searched": {"PET-MAD": {"starts": 20, "forms": 4, "paths": 8}, "r²SCAN": {"forms": 1, "paths": 2}}, "forms": [{"form": "A", "As": {"neighbours_A": {"Rh": [2.58, 2.58, 2.58, 2.59, 2.7, 2.7, 2.77, 2.77, 2.77, 2.77, 2.84]}, "next_atom_beyond_those_A": 3.66, "Voronoi_volume_A3": 15.0, "from_the_nearest_Rh_site_A": 0.17, "Bader_charge_e": 0.11}, "emptiest_Rh_site_before_it_was_emptied": {"neighbours_A": {"Rh": [2.69, 2.69, 2.69, 2.69, 2.69, 2.69, 2.69, 2.69, 2.69, 2.69, 2.69, 2.69]}, "next_atom_beyond_those_A": 3.8, "Voronoi_volume_A3": 13.7}, "nearest_atom_to_that_site_now_A": 2.52, "As_to_that_A": 2.52, "over_the_lowest_form_eV": {"r²SCAN": 0.0}}], "lowest_form_over_the_lowest_state_of_As_here_eV": {"r²SCAN": 1.42, "PBEsol": 1.65, "RPBE": 1.34}, "main_hops": [{"hop": 1, "between_forms": ["A", "A"], "atoms_that_move_A": [["As", 2.35]], "As_at_the_top": {"neighbours_A": {"Rh": [2.36, 2.36, 2.36, 2.36]}, "next_atom_beyond_those_A": 2.97, "Voronoi_volume_A3": 16.8, "Bader_charge_e": 0.3}, "top_over_its_two_ends_eV": {"r²SCAN": [0.31, 0.31]}, "top_over_the_lowest_form_eV": {"r²SCAN": 0.31}}, {"hop": 2, "between_forms": ["A", "A"], "atoms_that_move_A": [["Rh", 2.62]], "Rh_at_the_top": {"neighbours_A": {"As": [2.33], "Rh": [2.47, 2.49, 2.67, 2.74, 2.74]}, "next_atom_beyond_those_A": 3.2, "Voronoi_volume_A3": 17.4, "Bader_charge_e": 0.01}, "top_over_its_two_ends_eV": {"r²SCAN": [1.32, 1.32]}, "top_over_the_lowest_form_eV": {"r²SCAN": 1.32}}], "lowest_route_in_any_direction": {"hops_in_a_repeat": 4, "repeat_A": 2.69, "highest_hop": 2, "migration_barrier_eV": {"r²SCAN": 1.32, "PBEsol": 1.47, "RPBE": 1.21}}}, {"defect": "As as an interstitial, or on a site beside an interstitial Rh atom", "not_calculated": "The learned potential put this defect's forms, and any routes that it found, over 1 eV above another's."}], "at_the_interface": [{"defect": "As on a site", "searched": {"PET-MAD": {"starts": 34, "forms": 19}, "r²SCAN": {"forms": 1}}, "forms": [{"form": "A", "As": {"height_A": -1.23, "neighbours_A": {"Rh": [2.44, 2.44, 2.44, 2.53, 2.53, 2.53, 2.88, 2.89, 2.89]}, "next_atom_beyond_those_A": 3.31, "Voronoi_volume_A3": 14.6, "from_the_nearest_Rh_site_A": 0.18, "Bader_charge_e": 0.21}, "over_the_lowest_form_eV": {"r²SCAN": 0.0}}], "lowest_form_over_the_lowest_state_of_As_here_eV": {"r²SCAN": 0.0, "PBEsol": 0.0, "RPBE": 0.0}}, {"defect": "As in place of Rh, with one Rh vacancy", "searched": {"PET-MAD": {"starts": 292, "forms": 287, "paths": 482}, "r²SCAN": {"forms": 12, "paths": 7, "further_tops_looked_at": 3}}, "forms": [{"form": "A", "As": {"height_A": -1.18, "neighbours_A": {"Rh": [2.43, 2.53, 2.53, 2.54, 2.57, 2.59, 2.66]}, "next_atom_beyond_those_A": 3.1, "Voronoi_volume_A3": 16.0, "from_the_nearest_Rh_site_A": 0.28, "Bader_charge_e": 0.18}, "emptiest_Rh_site_before_it_was_emptied": {"height_A": -0.85, "neighbours_A": {"N": [2.32, 2.78], "Si": [2.41, 2.8], "Rh": [2.55, 2.63, 2.66, 2.68, 2.71, 2.77, 2.85, 2.88, 2.94]}, "next_atom_beyond_those_A": 3.52, "Voronoi_volume_A3": 13.5}, "nearest_atom_to_that_site_now_A": 2.31, "As_to_that_A": 2.31, "over_the_lowest_form_eV": {"r²SCAN": 0.0}}, {"form": "B", "As": {"height_A": -1.27, "neighbours_A": {"Rh": [2.47, 2.48, 2.54, 2.55, 2.55, 2.59, 2.67, 2.93], "N": [2.79]}, "next_atom_beyond_those_A": 3.31, "Voronoi_volume_A3": 16.1, "from_the_nearest_Rh_site_A": 0.43, "Bader_charge_e": 0.18}, "emptiest_Rh_site_before_it_was_emptied": {"height_A": -0.9, "neighbours_A": {"N": [2.47], "Si": [2.49], "Rh": [2.64, 2.64, 2.67, 2.71, 2.71, 2.73, 2.74, 2.78, 2.81]}, "next_atom_beyond_those_A": 3.33, "Voronoi_volume_A3": 15.0}, "nearest_atom_to_that_site_now_A": 2.49, "As_to_that_A": 2.65, "over_the_lowest_form_eV": {"r²SCAN": 1.21}}, {"form": "C", "As": {"height_A": -0.7, "neighbours_A": {"N": [1.91]}, "next_atom_beyond_those_A": 2.42, "Voronoi_volume_A3": 13.8, "from_the_nearest_Rh_site_A": 0.31, "Bader_charge_e": 0.58}, "emptiest_Rh_site_before_it_was_emptied": {"height_A": -1.06, "neighbours_A": {"N": [2.18], "Si": [2.34]}, "next_atom_beyond_those_A": 2.64, "Voronoi_volume_A3": 13.1}, "nearest_atom_to_that_site_now_A": 2.07, "As_to_that_A": 4.24, "over_the_lowest_form_eV": {"r²SCAN": 1.26}}, {"form": "D", "As": {"height_A": -1.3, "neighbours_A": {"Rh": [2.44, 2.5, 2.52, 2.55, 2.56, 2.63, 2.67]}, "next_atom_beyond_those_A": 3.0, "Voronoi_volume_A3": 16.7, "from_the_nearest_Rh_site_A": 0.49, "Bader_charge_e": 0.16}, "emptiest_Rh_site_before_it_was_emptied": {"height_A": -0.85, "neighbours_A": {"N": [2.11]}, "next_atom_beyond_those_A": 2.63, "Voronoi_volume_A3": 14.3}, "nearest_atom_to_that_site_now_A": 2.24, "As_to_that_A": 2.47, "over_the_lowest_form_eV": {"r²SCAN": 1.38}}, {"form": "E", "As": {"height_A": -1.01, "neighbours_A": {"N": [2.17], "Rh": [2.44, 2.52, 2.53, 2.56, 2.73, 2.82, 2.89, 2.94]}, "next_atom_beyond_those_A": 3.24, "Voronoi_volume_A3": 14.8, "from_the_nearest_Rh_site_A": 0.22, "Bader_charge_e": 0.39}, "emptiest_Rh_site_before_it_was_emptied": {"height_A": -1.17, "neighbours_A": {"Si": [2.26], "Rh": [2.57, 2.58, 2.63, 2.64, 2.65, 2.67, 2.67, 2.68, 2.88]}, "next_atom_beyond_those_A": 3.03, "Voronoi_volume_A3": 13.5}, "nearest_atom_to_that_site_now_A": 2.04, "As_to_that_A": 2.49, "over_the_lowest_form_eV": {"r²SCAN": 1.94}}], "lowest_form_over_the_lowest_state_of_As_here_eV": {"r²SCAN": 0.68, "PBEsol": 0.8, "RPBE": 0.61}, "main_hops": [{"hop": 1, "between_forms": ["B", "D"], "atoms_that_move_A": [["As", 2.35]], "As_at_the_top": {"height_A": -1.25, "neighbours_A": {"Rh": [2.29, 2.31, 2.38, 2.74, 2.76]}, "next_atom_beyond_those_A": 3.23, "Voronoi_volume_A3": 18.9, "Bader_charge_e": 0.3}, "top_over_its_two_ends_eV": {"r²SCAN": [0.63, 0.47]}, "top_over_the_lowest_form_eV": {"r²SCAN": 1.85}}, {"hop": 2, "between_forms": ["E", "C"], "atoms_that_move_A": [["Rh", 2.67]], "Rh_at_the_top": {"height_A": -1.02, "neighbours_A": {"Si": [2.25], "N": [2.26], "Rh": [2.44, 2.48, 2.65, 2.74]}, "next_atom_beyond_those_A": 2.98, "Voronoi_volume_A3": 15.9, "Bader_charge_e": -0.29}, "top_over_its_two_ends_eV": {"r²SCAN": [0.44, 1.11]}, "top_over_the_lowest_form_eV": {"r²SCAN": 2.37}}], "lowest_route_along_[-101]": {"hops_in_a_repeat": 28, "repeat_A": {"[-101]": 13.44, "[1-21]": 0.0}, "highest_hop": 2, "migration_barrier_eV": {"r²SCAN": 2.37, "PBEsol": 2.46, "RPBE": 2.21}}, "lowest_route_along_[1-21]": {"hops_in_a_repeat": 28, "repeat_A": {"[-101]": 6.72, "[1-21]": 11.63}, "highest_hop": 2, "migration_barrier_eV": {"r²SCAN": 2.37, "PBEsol": 2.46, "RPBE": 2.21}}}, {"defect": "As as an interstitial, or on a site beside an interstitial Rh atom", "searched": {"PET-MAD": {"starts": 273, "forms": 94, "paths": 340}, "r²SCAN": {"forms": 8, "paths": 10, "further_tops_looked_at": 16}}, "forms": [{"form": "A", "As": {"height_A": -1.24, "neighbours_A": {"Rh": [2.46, 2.46, 2.47, 2.5, 2.51, 2.56, 2.8, 2.85, 2.94]}, "next_atom_beyond_those_A": 3.21, "Voronoi_volume_A3": 14.6, "from_the_nearest_Rh_site_A": 0.19, "Bader_charge_e": 0.2}, "Rh_atom_farthest_off_a_site": {"height_A": 0.99, "neighbours_A": {"N": [2.02, 2.16, 2.19]}, "next_atom_beyond_those_A": 2.43, "Voronoi_volume_A3": 13.9, "from_the_nearest_Rh_site_A": 2.42}, "As_to_that_A": 4.95, "host_atoms_well_off_their_sites": 2, "over_the_lowest_form_eV": {"r²SCAN": 0.0}}, {"form": "B", "As": {"height_A": -1.43, "neighbours_A": {"Rh": [2.25, 2.26, 2.37, 2.41, 2.53, 2.57], "N": [2.69]}, "next_atom_beyond_those_A": 2.98, "Voronoi_volume_A3": 13.0, "from_the_nearest_Rh_site_A": 1.0, "Bader_charge_e": 0.33}, "Rh_atom_farthest_off_a_site": {"height_A": 0.23, "neighbours_A": {"N": [2.06, 2.26], "As": [2.25], "Rh": [2.47, 2.67, 2.68], "Si": [2.64]}, "next_atom_beyond_those_A": 2.84, "Voronoi_volume_A3": 13.2, "from_the_nearest_Rh_site_A": 1.32}, "As_to_that_A": 2.25, "host_atoms_well_off_their_sites": 2, "over_the_lowest_form_eV": {"r²SCAN": 1.91}}, {"form": "C", "As": {"height_A": -1.88, "neighbours_A": {"Rh": [2.24, 2.24, 2.25, 2.3, 2.3, 2.3]}, "next_atom_beyond_those_A": 3.09, "Voronoi_volume_A3": 11.5, "from_the_nearest_Rh_site_A": 1.83, "Bader_charge_e": 0.31}, "over_the_lowest_form_eV": {"r²SCAN": 2.92}}], "lowest_form_over_the_lowest_state_of_As_here_eV": {"r²SCAN": 0.62, "PBEsol": 0.58, "RPBE": 0.64}, "main_hops": [{"hop": 1, "between_forms": ["B", "C"], "atoms_that_move_A": [["As", 2.33], ["Rh", 1.31], ["Rh", 0.92]], "As_at_the_top": {"height_A": -1.87, "neighbours_A": {"Rh": [2.22, 2.24, 2.25, 2.32, 2.33, 2.35]}, "next_atom_beyond_those_A": 2.76, "Voronoi_volume_A3": 11.5, "Bader_charge_e": 0.31}, "top_over_its_two_ends_eV": {"r²SCAN": [1.05, 0.05]}, "top_over_the_lowest_form_eV": {"r²SCAN": 2.97}}], "lowest_route_along_[-101]": {"hops_in_a_repeat": 8, "repeat_A": {"[-101]": 13.44, "[1-21]": 0.0}, "highest_hop": 1, "migration_barrier_eV": {"r²SCAN": 2.97, "PBEsol": 3.43, "RPBE": 2.49}}, "lowest_route_along_[1-21]": {"hops_in_a_repeat": 8, "repeat_A": {"[-101]": 6.72, "[1-21]": 11.64}, "highest_hop": 1, "migration_barrier_eV": {"r²SCAN": 2.97, "PBEsol": 3.43, "RPBE": 2.49}}}], "result": {"in the perfect crystal": {"carried_in_r²SCAN_by": "As in place of Rh, with one Rh vacancy", "activation_energy_eV": {"r²SCAN": 2.74, "PBEsol": 3.12, "RPBE": 2.55}}, "along [-101]": {"carried_in_r²SCAN_by": "As in place of Rh, with one Rh vacancy", "activation_energy_eV": {"r²SCAN": 3.06, "PBEsol": 3.26, "RPBE": 2.82}}, "along [1-21]": {"carried_in_r²SCAN_by": "As in place of Rh, with one Rh vacancy", "activation_energy_eV": {"r²SCAN": 3.06, "PBEsol": 3.26, "RPBE": 2.82}}, "segregation_energy_eV_negative_if_bound": {"r²SCAN": -1.44, "PBEsol": -1.41, "RPBE": -1.33}, "easiest_top_over_the_lowest_state_in_the_perfect_crystal_eV": {"r²SCAN": 1.62, "PBEsol": 1.85, "RPBE": 1.5}, "easiest_direction_less_the_perfect_crystal_eV": {"r²SCAN": 0.32, "PBEsol": 0.14, "RPBE": 0.27}, "agreement": "The methods agree on the sign. In r²SCAN, PBEsol and RPBE the activation energy is higher along the interface. They span 0.18 eV, or 56% of the largest.", "with_the_segregation_energy_counted": {"about": "That difference plus the segregation energy is the change in the activation energy of the flux of As, while it's dilute and in equilibrium with the perfect crystal. A strongly bound one soon fills its sites, and then gains less.", "easiest_direction_less_the_perfect_crystal_eV": {"r²SCAN": -1.12, "PBEsol": -1.27, "RPBE": -1.05}, "agreement": "The methods agree on the sign. In r²SCAN, PBEsol and RPBE that flux has a lower activation energy along the interface. They span 0.22 eV, or 17% of the largest."}, "log10_rates": {"about": "The common logarithm of (kT/h) exp(−E/kT), per second, with that activation energy as E. The prefactor is assumed, and entropies and correlation are left out, so it may be off by a few powers of ten.", "at_100_C": {"easiest direction": {"r²SCAN": -28.4, "PBEsol": -31.1, "RPBE": -25.2, "spread": 5.9}, "perfect crystal": {"r²SCAN": -24.1, "PBEsol": -29.2, "RPBE": -21.5, "spread": 7.7}}, "at_400_C": {"easiest direction": {"r²SCAN": -9.8, "PBEsol": -11.3, "RPBE": -8.0, "spread": 3.3}, "perfect crystal": {"r²SCAN": -7.4, "PBEsol": -10.2, "RPBE": -5.9, "spread": 4.3}}}}, "structures": {"of": "As in place of Rh, with one Rh vacancy, at the interface, relaxed in r²SCAN", "cell_A": [[13.4368, 0.0, 0.0], [-6.7184, 11.6366, 0.0], [0.0, 0.0, 22.7301]], "interface_at_z_A": 11.37, "symbols": "Si Si Si N N N N Si Si Si N N N N Si Si Si N N N N Si Si Si N N N N Si Si Si N N N N Si Si Si N N N N Rh Rh Rh Rh Rh Rh Rh Rh Rh Rh Rh Rh Rh Rh Rh Rh Rh Rh Rh Rh Rh Rh Rh Rh Rh Si Si Si N N N N Si Si Si N N N N Si Si Si N N N N Si Si Si N N N N Si Si Si N N N N Si Si Si N N N N Si Si Si N N N N Si Si Si N N N N Si Si Si N N N N Si Si Si N N N N Si Si Si N N N N Si Si Si N N N N Si Si Si N N N N Si Si Si N N N N Si Si Si N N N N Si Si Si N N N N Si Si Si N N N N Si Si Si N N N N Rh Rh Rh Rh Rh Rh Rh Rh Rh Rh Rh Rh Rh Rh Rh Rh Rh Rh Rh Rh Rh Rh Rh Rh Rh Rh Rh Rh Rh Rh Rh Rh Rh Rh Rh Rh Rh Rh Rh Rh Rh Rh Rh Rh Rh Rh Rh Rh Rh Rh Rh Rh Rh Rh Rh Rh Rh Rh Rh Rh Rh Rh Rh Rh Rh Rh Rh Rh Rh Rh Rh Rh Rh Rh Rh Rh Rh Rh Rh Rh Rh Rh Rh Rh Rh Rh Rh Rh Rh Rh Rh Rh Rh Rh Rh Rh Rh Rh As", "lowest_form_A": [[5.54, 6.32, 21.01], [5.15, 9.35, 21.0], [2.75, 7.55, 20.96], [4.5, 7.74, 21.07], [11.21, 1.06, 20.9], [6.91, 1.42, 20.9], [2.03, 9.16, 20.9], [-1.2, 10.26, 21.0], [5.16, 1.6, 20.96], [-4.02, 11.43, 21.01], [-2.27, 11.63, 21.07], [4.49, 4.95, 20.89], [0.19, 5.29, 20.89], [2.04, 1.4, 20.89], [-1.2, 2.49, 20.96], [-1.53, 5.52, 21.01], [9.48, 3.67, 21.0], [-2.23, 3.91, 21.07], [-2.25, 8.87, 20.9], [6.88, 9.14, 20.9], [8.8, 5.27, 20.9], [7.87, 1.4, 22.33], [1.57, 10.0, 22.33], [10.71, 0.25, 22.33], [8.96, 0.0, 22.29], [2.17, 6.68, 22.28], [6.59, 6.1, 22.42], [4.6, 10.22, 22.42], [1.18, 5.32, 22.3], [1.52, 2.25, 22.3], [4.01, 4.08, 22.3], [2.24, 3.88, 22.2], [-4.73, 10.64, 22.42], [-0.17, 10.3, 22.42], [4.7, 2.54, 22.28], [7.78, 9.15, 22.37], [8.34, 6.04, 22.37], [-2.68, 8.09, 22.37], [-4.48, 7.76, 22.28], [9.01, 2.75, 22.42], [-0.16, 2.42, 22.28], [-1.86, 6.54, 22.42], [-5.71, 11.63, 1.37], [-0.47, 2.35, 1.54], [-1.8, 4.59, 1.66], [-3.11, 6.84, 1.65], [-4.36, 9.4, 1.65], [3.65, 0.03, 1.66], [2.27, 2.32, 1.72], [0.87, 4.64, 1.72], [-0.51, 6.89, 1.37], [-1.77, 9.26, 1.48], [-0.43, 11.61, 1.4], [4.92, 2.31, 1.54], [3.58, 4.69, 1.72], [2.26, 6.99, 1.54], [0.9, 9.22, 1.62], [8.96, 0.0, 1.68], [7.53, 2.38, 1.62], [6.22, 4.76, 1.37], [4.87, 7.02, 1.66], [3.6, 9.34, 1.4], [11.73, 0.05, 1.62], [10.27, 2.33, 1.4], [8.9, 4.66, 1.48], [7.47, 7.04, 1.65], [6.3, 9.36, 1.48], [5.57, 6.34, 12.32], [5.2, 9.5, 12.31], [2.8, 7.5, 12.36], [4.57, 7.83, 12.38], [11.22, 1.25, 12.39], [6.77, 1.44, 12.38], [2.13, 9.07, 12.38], [-1.22, 10.25, 12.31], [5.1, 1.78, 12.3], [-4.06, 11.49, 12.29], [-2.29, 11.73, 12.24], [4.45, 5.0, 12.3], [0.13, 5.29, 12.27], [1.88, 1.36, 12.35], [-1.22, 2.62, 12.39], [-1.6, 5.6, 12.32], [9.3, 3.73, 12.32], [11.06, 3.99, 12.39], [-2.23, 8.86, 12.31], [6.93, 9.34, 12.24], [8.64, 5.32, 12.29], [7.86, 1.42, 13.67], [1.54, 10.04, 13.65], [10.68, 0.27, 13.68], [8.94, 0.03, 13.6], [2.23, 6.67, 13.78], [6.49, 6.36, 13.78], [4.7, 10.31, 13.75], [1.17, 5.28, 13.69], [1.49, 2.29, 13.71], [3.91, 4.12, 13.71], [2.19, 3.89, 13.63], [-4.46, 10.61, 13.75], [-0.22, 10.23, 13.72], [4.62, 2.53, 13.79], [7.93, 9.24, 13.68], [8.21, 6.21, 13.71], [-2.77, 7.99, 13.71], [-4.51, 7.8, 13.65], [8.87, 2.86, 13.75], [-0.23, 2.57, 13.81], [-2.05, 6.41, 13.78], [5.48, 6.37, 15.2], [5.18, 9.41, 15.17], [2.7, 7.6, 15.18], [4.45, 7.8, 15.15], [11.17, 1.07, 15.17], [6.92, 1.45, 15.16], [1.98, 9.2, 15.15], [-1.21, 10.24, 15.17], [5.17, 1.64, 15.17], [-4.0, 11.48, 15.18], [4.47, 0.03, 15.14], [4.45, 4.95, 15.17], [0.19, 5.34, 15.16], [1.97, 1.44, 15.17], [-1.24, 2.5, 15.21], [-1.56, 5.52, 15.19], [9.41, 3.72, 15.18], [11.16, 3.92, 15.17], [-2.25, 8.82, 15.17], [6.93, 9.23, 15.14], [8.7, 5.33, 15.16], [7.9, 1.44, 16.59], [1.51, 10.05, 16.59], [10.68, 0.21, 16.6], [8.94, 0.02, 16.59], [2.21, 6.75, 16.62], [6.48, 6.35, 16.64], [4.7, 10.25, 16.62], [1.18, 5.32, 16.6], [1.51, 2.29, 16.6], [3.97, 4.09, 16.61], [2.22, 3.9, 16.6], [-4.5, 10.63, 16.62], [-0.24, 10.22, 16.62], [4.7, 2.49, 16.62], [7.91, 9.2, 16.59], [8.23, 6.18, 16.61], [-2.75, 7.98, 16.61], [-4.5, 7.78, 16.6], [8.92, 2.87, 16.62], [-0.24, 2.47, 16.63], [-2.02, 6.37, 16.64], [5.51, 6.35, 18.09], [5.18, 9.38, 18.07], [2.72, 7.58, 18.06], [4.47, 7.77, 18.09], [11.2, 1.04, 18.05], [6.93, 1.45, 18.04], [1.99, 9.19, 18.04], [-1.21, 10.24, 18.07], [5.18, 1.62, 18.06], [-4.0, 11.45, 18.08], [4.46, 0.01, 18.08], [4.49, 4.92, 18.05], [0.2, 5.34, 18.04], [1.99, 1.42, 18.04], [-1.22, 2.48, 18.07], [-1.55, 5.51, 18.09], [9.44, 3.7, 18.07], [-2.26, 3.9, 18.09], [-2.24, 8.81, 18.05], [6.93, 9.21, 18.04], [8.71, 5.31, 18.05], [7.92, 1.43, 19.48], [1.52, 10.04, 19.48], [10.7, 0.19, 19.48], [8.95, 0.01, 19.51], [2.23, 6.74, 19.49], [6.5, 6.33, 19.53], [4.69, 10.22, 19.52], [1.2, 5.31, 19.47], [1.52, 2.27, 19.48], [3.99, 4.07, 19.48], [2.23, 3.89, 19.5], [-4.51, 10.61, 19.53], [-0.23, 10.23, 19.52], [4.7, 2.46, 19.5], [7.9, 9.18, 19.48], [8.25, 6.15, 19.49], [-2.74, 7.97, 19.49], [-4.49, 7.77, 19.51], [8.95, 2.85, 19.52], [-0.23, 2.46, 19.5], [-2.02, 6.37, 19.54], [-4.47, 10.87, 3.79], [0.89, 1.52, 3.76], [-0.46, 3.82, 3.83], [-1.77, 6.18, 3.79], [-3.1, 8.51, 3.75], [-1.76, 10.85, 3.79], [3.64, 1.54, 3.82], [2.25, 3.87, 3.88], [0.9, 6.21, 3.76], [-0.44, 8.51, 3.8], [0.9, 10.84, 3.8], [6.3, 1.52, 3.69], [4.96, 3.87, 3.75], [3.56, 6.24, 3.83], [2.26, 8.55, 3.69], [3.6, 10.85, 3.8], [8.97, 1.55, 3.8], [7.61, 3.86, 3.83], [6.26, 6.19, 3.8], [4.92, 8.54, 3.8], [6.29, 10.86, 3.82], [11.63, 1.54, 3.69], [10.31, 3.84, 3.81], [8.93, 6.17, 3.75], [7.61, 8.56, 3.75], [-3.12, 10.05, 5.95], [2.24, 0.76, 5.93], [0.9, 3.09, 6.03], [-0.42, 5.43, 5.94], [-1.78, 7.73, 5.96], [-0.45, 10.07, 5.98], [4.96, 0.76, 5.97], [3.61, 3.06, 6.02], [2.26, 5.43, 6.02], [0.91, 7.75, 5.97], [2.24, 10.07, 5.96], [7.64, 0.77, 5.95], [6.29, 3.06, 5.99], [4.95, 5.4, 5.93], [3.58, 7.75, 6.0], [4.95, 10.06, 6.0], [10.33, 0.75, 5.96], [8.99, 3.09, 6.0], [7.62, 5.41, 5.97], [6.29, 7.75, 5.97], [-5.81, 10.07, 5.97], [13.0, 0.76, 5.99], [11.67, 3.06, 6.0], [10.31, 5.41, 5.97], [-4.47, 7.73, 5.88], [-1.81, 9.31, 8.18], [3.56, -0.01, 8.08], [2.29, 2.26, 8.2], [0.92, 4.65, 8.19], [-0.42, 6.98, 8.14], [0.87, 9.3, 8.17], [6.31, 0.02, 8.14], [4.97, 2.3, 8.24], [3.63, 4.62, 8.15], [2.25, 6.94, 8.28], [3.57, 9.27, 8.16], [9.0, -0.02, 8.14], [7.7, 2.35, 8.2], [6.29, 4.59, 8.14], [4.94, 6.9, 8.1], [6.28, 9.25, 8.18], [4.98, 11.56, 8.22], [10.38, 2.29, 8.17], [9.01, 4.65, 8.19], [7.66, 6.97, 8.14], [-4.46, 9.23, 8.12], [0.9, -0.01, 8.16], [-0.38, 2.31, 8.3], [-1.72, 4.65, 8.1], [-3.17, 6.98, 8.13], [-0.5, 8.6, 10.42], [-1.83, 11.07, 10.24], [0.77, 6.3, 10.53], [2.13, 8.59, 10.36], [0.9, 10.88, 10.31], [6.5, 1.55, 10.34], [4.86, 3.68, 10.65], [3.41, 5.94, 10.57], [4.8, 8.32, 10.29], [3.63, 10.77, 10.36], [9.09, 1.53, 10.35], [7.7, 3.86, 10.44], [6.32, 6.12, 10.2], [7.6, 8.44, 10.45], [6.33, 10.74, 10.51], [11.71, 1.39, 10.39], [10.55, 3.83, 10.31], [8.99, 6.19, 10.46], [-3.14, 8.55, 10.48], [-4.49, 10.76, 10.17], [1.07, 1.44, 10.48], [-0.13, 3.83, 10.59], [-1.82, 6.28, 10.18], [2.37, 3.66, 10.18]], "top_of_the_easiest_route_A": [[5.54, 6.32, 21.01], [5.15, 9.35, 21.0], [2.75, 7.55, 20.96], [4.5, 7.74, 21.07], [11.21, 1.06, 20.9], [6.91, 1.42, 20.9], [2.03, 9.16, 20.9], [-1.2, 10.26, 21.0], [5.16, 1.6, 20.96], [-4.02, 11.43, 21.01], [-2.27, 11.63, 21.07], [4.49, 4.95, 20.89], [0.19, 5.29, 20.89], [2.04, 1.4, 20.89], [-1.2, 2.49, 20.96], [-1.53, 5.52, 21.01], [9.48, 3.67, 21.0], [-2.23, 3.91, 21.07], [-2.25, 8.87, 20.9], [6.88, 9.14, 20.9], [8.8, 5.27, 20.9], [7.87, 1.4, 22.33], [1.57, 10.0, 22.33], [10.71, 0.25, 22.33], [8.96, 0.0, 22.29], [2.17, 6.68, 22.28], [6.59, 6.1, 22.42], [4.6, 10.22, 22.42], [1.18, 5.32, 22.3], [1.52, 2.25, 22.3], [4.01, 4.08, 22.3], [2.24, 3.88, 22.2], [-4.73, 10.64, 22.42], [-0.17, 10.3, 22.42], [4.7, 2.54, 22.28], [7.78, 9.15, 22.37], [8.34, 6.04, 22.37], [-2.68, 8.09, 22.37], [-4.48, 7.76, 22.28], [9.01, 2.75, 22.42], [-0.16, 2.42, 22.28], [-1.86, 6.54, 22.42], [-5.71, 11.63, 1.37], [-0.47, 2.35, 1.54], [-1.8, 4.59, 1.66], [-3.11, 6.84, 1.65], [-4.36, 9.4, 1.65], [3.65, 0.03, 1.66], [2.27, 2.32, 1.72], [0.87, 4.64, 1.72], [-0.51, 6.89, 1.37], [-1.77, 9.26, 1.48], [-0.43, 11.61, 1.4], [4.92, 2.31, 1.54], [3.58, 4.69, 1.72], [2.26, 6.99, 1.54], [0.9, 9.22, 1.62], [8.96, 0.0, 1.68], [7.53, 2.38, 1.62], [6.22, 4.76, 1.37], [4.87, 7.02, 1.66], [3.6, 9.34, 1.4], [11.73, 0.05, 1.62], [10.27, 2.33, 1.4], [8.9, 4.66, 1.48], [7.47, 7.04, 1.65], [6.3, 9.36, 1.48], [5.56, 6.33, 12.3], [5.27, 9.49, 12.31], [2.84, 7.51, 12.43], [4.59, 7.83, 12.39], [11.15, 1.27, 12.35], [6.76, 1.34, 12.39], [2.11, 9.03, 12.41], [-1.14, 10.06, 12.33], [5.07, 1.52, 12.38], [-4.03, 11.35, 12.32], [-2.25, 11.47, 12.39], [4.42, 5.01, 12.28], [0.06, 5.19, 12.41], [2.07, 1.34, 12.28], [-1.21, 2.63, 12.32], [-1.58, 5.55, 12.41], [9.33, 3.57, 12.19], [11.04, 3.99, 12.22], [-2.16, 8.66, 12.27], [6.97, 9.26, 12.29], [8.57, 5.17, 12.22], [7.88, 1.39, 13.67], [1.56, 10.0, 13.68], [10.68, 0.25, 13.65], [8.94, -0.01, 13.61], [2.24, 6.64, 13.8], [6.49, 6.31, 13.76], [4.73, 10.31, 13.73], [1.16, 5.25, 13.71], [1.53, 2.26, 13.67], [3.94, 4.08, 13.68], [2.21, 3.86, 13.61], [-4.48, 10.54, 13.79], [-0.18, 10.14, 13.76], [4.62, 2.46, 13.76], [7.93, 9.15, 13.71], [8.21, 6.11, 13.67], [-2.77, 7.92, 13.72], [-4.5, 7.71, 13.63], [8.89, 2.82, 13.72], [-0.21, 2.47, 13.74], [-2.08, 6.35, 13.83], [5.5, 6.33, 15.18], [5.18, 9.38, 15.16], [2.71, 7.56, 15.2], [4.46, 7.76, 15.15], [11.18, 1.04, 15.15], [6.93, 1.42, 15.16], [2.02, 9.17, 15.18], [-1.2, 10.2, 15.18], [5.18, 1.61, 15.18], [-3.99, 11.44, 15.19], [4.48, -0.0, 15.15], [4.47, 4.9, 15.15], [0.21, 5.31, 15.2], [1.99, 1.4, 15.14], [-1.21, 2.44, 15.17], [-1.54, 5.46, 15.22], [9.43, 3.67, 15.14], [11.18, 3.86, 15.13], [-2.25, 8.78, 15.16], [6.93, 9.18, 15.16], [8.7, 5.28, 15.14], [7.91, 1.42, 16.59], [1.52, 10.03, 16.6], [10.69, 0.19, 16.59], [8.95, -0.0, 16.59], [2.22, 6.72, 16.64], [6.48, 6.32, 16.62], [4.71, 10.22, 16.62], [1.19, 5.29, 16.62], [1.52, 2.26, 16.59], [3.98, 4.06, 16.6], [2.23, 3.87, 16.59], [-4.5, 10.6, 16.63], [-0.23, 10.19, 16.62], [4.71, 2.46, 16.62], [7.91, 9.17, 16.6], [8.24, 6.14, 16.58], [-2.74, 7.94, 16.61], [-4.49, 7.75, 16.59], [8.94, 2.85, 16.61], [-0.23, 2.43, 16.61], [-2.02, 6.34, 16.65], [5.52, 6.34, 18.08], [5.18, 9.37, 18.07], [2.73, 7.57, 18.07], [4.48, 7.76, 18.08], [11.2, 1.02, 18.04], [6.94, 1.44, 18.04], [2.0, 9.17, 18.05], [-1.21, 10.22, 18.07], [5.18, 1.61, 18.06], [-4.0, 11.44, 18.08], [4.47, -0.0, 18.09], [4.49, 4.9, 18.04], [0.21, 5.32, 18.06], [1.99, 1.4, 18.04], [-1.21, 2.46, 18.06], [-1.54, 5.49, 18.1], [9.44, 3.68, 18.06], [-2.24, 3.88, 18.08], [-2.23, 8.79, 18.05], [6.93, 9.19, 18.05], [8.71, 5.29, 18.04], [7.92, 1.43, 19.48], [1.52, 10.03, 19.48], [10.7, 0.18, 19.48], [8.96, 0.0, 19.51], [2.24, 6.73, 19.5], [6.51, 6.32, 19.53], [4.7, 10.21, 19.52], [1.2, 5.3, 19.48], [1.52, 2.27, 19.47], [3.99, 4.07, 19.48], [2.24, 3.88, 19.49], [-4.5, 10.6, 19.53], [-0.23, 10.22, 19.52], [4.71, 2.46, 19.49], [7.91, 9.17, 19.49], [8.26, 6.14, 19.48], [-2.74, 7.96, 19.49], [-4.48, 7.76, 19.51], [8.96, 2.85, 19.52], [-0.23, 2.45, 19.49], [-2.01, 6.36, 19.54], [-4.47, 10.88, 3.79], [0.89, 1.53, 3.76], [-0.47, 3.84, 3.82], [-1.78, 6.19, 3.8], [-3.1, 8.52, 3.75], [-1.77, 10.87, 3.81], [3.64, 1.56, 3.82], [2.25, 3.88, 3.87], [0.88, 6.23, 3.76], [-0.46, 8.52, 3.82], [0.88, 10.86, 3.8], [6.29, 1.54, 3.69], [4.96, 3.88, 3.76], [3.56, 6.25, 3.82], [2.24, 8.56, 3.7], [3.59, 10.88, 3.81], [8.95, 1.57, 3.8], [7.61, 3.89, 3.81], [6.26, 6.2, 3.8], [4.91, 8.56, 3.79], [6.29, 10.87, 3.8], [11.62, 1.55, 3.69], [10.3, 3.86, 3.81], [8.93, 6.18, 3.76], [7.61, 8.57, 3.75], [-3.13, 10.07, 5.97], [2.23, 0.78, 5.94], [0.88, 3.09, 5.98], [-0.42, 5.44, 5.95], [-1.81, 7.74, 5.98], [-0.46, 10.09, 6.01], [4.96, 0.79, 5.99], [3.6, 3.08, 6.0], [2.26, 5.45, 6.0], [0.89, 7.77, 5.99], [2.22, 10.09, 5.96], [7.63, 0.8, 5.96], [6.29, 3.09, 6.0], [4.93, 5.42, 5.95], [3.57, 7.8, 5.96], [4.94, 10.09, 5.98], [10.31, 0.78, 5.97], [8.98, 3.12, 6.02], [7.61, 5.44, 5.98], [6.28, 7.78, 5.95], [-5.81, 10.09, 5.97], [12.98, 0.78, 5.97], [11.65, 3.07, 6.0], [10.3, 5.44, 5.99], [-4.48, 7.75, 5.9], [-1.82, 9.32, 8.19], [3.57, 0.02, 8.1], [2.24, 2.31, 8.14], [0.92, 4.64, 8.15], [-0.47, 6.99, 8.15], [0.84, 9.34, 8.21], [6.28, 0.06, 8.16], [4.94, 2.35, 8.27], [3.61, 4.65, 8.15], [2.27, 7.01, 8.19], [3.56, 9.33, 8.15], [8.96, 0.03, 8.15], [7.69, 2.39, 8.24], [6.29, 4.64, 8.15], [4.92, 6.97, 8.07], [6.27, 9.28, 8.17], [4.96, 11.6, 8.18], [10.35, 2.33, 8.22], [9.0, 4.67, 8.21], [7.66, 7.01, 8.13], [-4.46, 9.24, 8.14], [0.89, 0.01, 8.13], [-0.41, 2.33, 8.27], [-1.73, 4.61, 8.07], [-3.11, 6.95, 8.29], [-0.49, 8.52, 10.43], [-1.83, 11.02, 10.31], [3.6, 1.68, 10.49], [2.31, 3.8, 10.27], [2.14, 8.69, 10.37], [0.86, 10.93, 10.35], [6.41, 1.66, 10.38], [4.93, 4.01, 10.5], [3.21, 6.13, 10.56], [4.76, 8.41, 10.3], [3.57, 10.88, 10.31], [9.06, 1.7, 10.44], [7.66, 3.99, 10.48], [6.27, 6.24, 10.16], [7.56, 8.55, 10.44], [6.25, 10.8, 10.42], [11.7, 1.43, 10.35], [11.0, 5.26, 10.35], [8.81, 6.34, 10.54], [-3.16, 8.57, 10.44], [-4.5, 10.79, 10.19], [0.97, 1.47, 10.48], [-0.14, 3.96, 10.6], [0.78, 6.31, 10.14]]}, "run_times": ["search for forms and paths on the learned potential PET-MAD, 24 runs (107 to 294 atoms): 2 to 1,345 s each on 8 vCPUs (AMD EPYC, AMD EPYC 9755, Intel Xeon).", "search for forms and paths on the learned potential PET-MAD, 3 runs (292 to 294 atoms): 147 to 11,147 s each on 16 vCPUs (AMD EPYC 9755, Intel Xeon).", "force constants on the learned potential PET-MAD, from which DFT's optimiser starts, 15 runs (292 to 294 atoms): 100 to 773 s each on 8 vCPUs (AMD EPYC, AMD EPYC 9755, Intel Xeon).", "r²SCAN relaxations of forms, paths and saddles in the DFT code, 23 runs (292 to 294 atoms): 14 to 178 s each on one H100.", "r²SCAN single point, with a search for lower electronic states, in the DFT code, 17 runs (107 to 294 atoms): 38 to 134 s each on one H100.", "PBEsol stresses of the perfect crystal, for its lattice, in the DFT code (1 atoms): 6 s on 16 vCPUs (AMD EPYC).", "PBEsol single point, with a search for lower electronic states, in the DFT code, 8 runs (107 to 294 atoms): 23 to 54 s each on one H100.", "RPBE stresses of the perfect crystal, for its lattice, in the DFT code (1 atoms): 5 s on 16 vCPUs (AMD EPYC).", "RPBE single point, with a search for lower electronic states, in the DFT code, 8 runs (107 to 294 atoms): 24 to 66 s each on one H100.", "r²SCAN single point, with a search for lower electronic states, in the DFT code (293 atoms): 112 s on one H200.", "PBEsol single point, with a search for lower electronic states, in the DFT code, 2 runs (108 to 293 atoms): 21 to 47 s each on one H200.", "RPBE single point, with a search for lower electronic states, in the DFT code, 2 runs (108 to 293 atoms): 22 to 56 s each on one H200.", "r²SCAN relaxations of forms, paths and saddles in the DFT code, 4 runs (107 to 108 atoms): 342 to 683 s each on 8 vCPUs (AMD EPYC 9755)."]}